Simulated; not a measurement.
{"formula": "AgGaSe2", "space_group": "P-4m2", "property": "orbital make-up of the electronic states", "method": {"name": "r²SCAN+rVV10, with Löwdin's projections of the states", "program": "our DFT code", "known_error": "In our tests on 61 crystals, our DFT code and VASP agreed within 0.05 eV on a centre and 1 point on a share nine times in ten, but another choice of orbitals often changes a share by 10 to 60% of itself, and typically moves a centre by 0.1 eV, or by 0.3 for an early metal's d and 0.7 for a metal's p."}, "notes": ["Our DFT code projects the states on free atoms' orbitals, made orthogonal by Löwdin's method, and our own script averages over energy, so counts and shares are approximate.", "A shell's centre is the mean energy of the middle 80% of its filled states, over all its element's atoms, and its marks are the means around their 10% and 90% points. Its count includes its share of the bonds, so a formally empty shell has one too.", "Energies are from the valence-band top, and states are counted down to −12 eV, or −17 for Ga 4s, Ga 4p and Se 4p. A shell may have gaps between its marks, so its centre is a mean and needn't be a level. Weight in a distant band can pull a mark far out, and the centre too.", "The shares of the highest filled and the lowest empty state are means over any states that are degenerate with them. Those within 0.3 eV can differ, since a flatter band nearby can outweigh that state.", "These states are calculated without spin–orbit coupling, which would split Se 4p.", "The remaining notes are on the crystal's structure and ground state.", "r²SCAN+rVV10 puts Cu's and Ag's filled d levels too high, so such a compound's gap is typically 0.6 to 1.1 eV too narrow, and can close."], "caution": "Some of these results are doubtful; see the notes after them.", "structure": {"cell": {"a": 3.929, "c": 6.329}, "sites": [["Ag", "1a", 0, 0, 0], ["Ga", "1c", 0.5, 0.5, 0.5], ["Se", "2g", 0, 0.5, 0.2747]], "relaxed_in": "r²SCAN+rVV10", "starting_structure": "a calculated one from the Materials Project"}, "values": {"filled_shells": {"Ag 4d": {"electrons_per_atom": 9.8, "centre_eV": -3.54, "lower_mark_eV": -4.5, "upper_mark_eV": -1.7}, "Ga 4s": {"electrons_per_atom": 1.0, "centre_eV": -7.77, "lower_mark_eV": -14.0, "upper_mark_eV": -4.7}, "Ga 4p": {"electrons_per_atom": 1.7, "centre_eV": null, "lower_mark_eV": null, "upper_mark_eV": -2.2}, "Se 4p": {"electrons_per_atom": 4.6, "centre_eV": -3.22, "lower_mark_eV": -6.0, "upper_mark_eV": -0.7}}, "shares_within_0.3_eV_of_the_valence_band_top_percent": {"Se 4p": 77, "Ag 4d": 21, "Ga 4p": 1, "the rest": 2}, "shares_within_0.3_eV_of_the_conduction_band_bottom_percent": {"Ga 4s": 30, "Se 4p": 19, "Ag 4d": 3, "the rest": 47}, "shares_of_the_highest_filled_state_percent": {"Se 4p": 78, "Ag 4d": 21, "the rest": 1}, "shares_of_the_lowest_empty_state_percent": {"Ga 4s": 33, "Se 4p": 10, "Ag 4d": 2, "the rest": 55}}, "ground_state": {"method": "r²SCAN+rVV10", "program": "our DFT code", "energy_above_hull_meV_per_atom": 35, "magnetic_order": "none"}, "notes_on_the_results": {"notes": ["Part of Ga 4p lies far down, among the s bands, which pull its lower mark down to −13.5 eV, and can pull its centre too, which comes out at −6.16 eV, so neither is given as a value.", "At the conduction-band bottom the band is so light that few k-points lie near it, so the shares within 0.3 eV of it may be off by 10 points.", "The rest of the states lies in shells that aren't named, such as most elements' outer s, or in no orbital, as between the atoms. At the conduction-band bottom it is so large that the named shells are a poor description. Most metals' empty p shells aren't projected on, so their neighbours' counts and shares take in part of that weight.", "The remaining notes are on the crystal's structure and ground state.", "The crystal lies 35 meV per atom above another structure of this formula, a measured one (COD 1509351) in space group I-42d."]}, "run_times": {"this_property": ["Our DFT code, r²SCAN+rVV10 single point with density of states (4 atoms, 320 k-points, 1,764-point k-mesh for the density of states): 20 s on 4 vCPUs (AMD EPYC)."]}}